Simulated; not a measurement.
{"formula": "DyBi2O4Cl", "space_group": "P4/mmm", "property": "Seebeck coefficient against doping and temperature", "of": {"carriers": "electrons"}, "method": {"name": "Boltzmann equation at a constant relaxation time, on r²SCAN's bands with spin–orbit coupling", "program": "VASP 6.6.1 and BoltzTraP2 26.3.1", "known_error": "In our only tests with gaps over 1 eV in r²SCAN, on three oxides and TiCoSb, whose gaps reach 2.2 eV, it fell short of all 14 measured coefficients, typically by a third."}, "notes": ["The bands are VASP's, with its own PAW files, since our DFT code can't give spin–orbit coupling with the PAW files that we made to hold 4f in the core. So their gap without the coupling can differ from the ground state's.", "BoltzTraP2 interpolated the bands from 210 k-points that symmetry leaves distinct, and misses further points near the edges by about 1 meV.", "Each mass is that of one parabolic band with as many electrons and the same conductivity or Seebeck coefficient.", "The values without an axis are for grains of all orientations side by side.", "While one sign of carrier conducts, the coefficient depends on how the relaxation time changes with energy, and not on its length. The second set of values has scattering in proportion to the density of states, which in doped crystals missed measurements by more, nearly always falling short, and sometimes had the wrong sign.", "The highest power factor is sought among the dopings of 10¹⁷ to 10²¹ per cm³ that give the coefficient the carriers' own sign, and leave the Fermi level within 0.5 eV of the gap.", "Doping only moves the Fermi level in the static crystal's bands, which is crude at 10²¹ per cm³. Phonon drag and polarons are left out, and whether the crystal can be so doped or so heated isn't calculated.", "The remaining notes are on the crystal's structure and ground state.", "Dy is calculated as trivalent, with its 4f electrons held in the core, so their moment and levels are left out. Its PAW file is pslibrary's, regenerated with an added f projector that was set by agreement with VASP.", "The gap in r²SCAN is typically 20 to 30% too narrow, by our tests.", "With spin–orbit coupling a gap in r²SCAN is usually too narrow, so it needn't be nearer the real one than the gap without.", "The ground state's values with spin–orbit coupling are our DFT code's without it, plus the changes that VASP finds in r²SCAN, since our DFT code can't add it with our PAW files that hold 4f electrons in the core."], "caution": "Some of these results are doubtful; see the notes after them.", "structure": {"cell": {"a": 3.858, "c": 8.976}, "sites": [["Dy", "1a", 0, 0, 0], ["Bi", "2h", 0.5, 0.5, 0.2771], ["O", "4i", 0, 0.5, 0.1534], ["Cl", "1b", 0, 0, 0.5]], "relaxed_in": "r²SCAN", "starting_structure": "a measured one from the Crystallography Open Database"}, "values": {"net_doping_per_cm3": [1e+18, 1e+19, 1e+20, 1e+21], "seebeck_coefficient_microvolt_per_K": {"300 K": [-348, -164, -47, null], "600 K": [-439, -246, -90, null], "900 K": [-494, -299, -127, null]}, "seebeck_coefficient_with_scattering_by_density_of_states_microvolt_per_K": {"300 K": [-297, -123, -24, null], "600 K": [-386, -196, -51, null], "900 K": [-438, -244, -78, null]}, "seebeck_coefficient_by_axis_microvolt_per_K": {"a": {"300 K": [-348, -164, -48, null], "600 K": [-440, -248, -92, null], "900 K": [-497, -302, -131, null]}, "c": {"300 K": [-346, -162, -44, null], "600 K": [-435, -242, -82, null], "900 K": [-484, -288, -111, null]}}, "conductivity_over_relaxation_time_1e18_per_ohm_m_s": {"300 K": [0.088, 0.86, 7.7, null], "600 K": [0.084, 0.83, 7.5, null], "900 K": [0.079, 0.79, 7.3, null]}, "conductivity_over_relaxation_time_by_axis_1e18_per_ohm_m_s": {"a": {"300 K": [0.1, 1.0, 9.2, null], "600 K": [0.098, 0.97, 9.0, null], "900 K": [0.094, 0.93, 8.7, null]}, "c": {"300 K": [0.058, 0.57, 4.8, null], "600 K": [0.054, 0.54, 4.6, null], "900 K": [0.05, 0.49, 4.3, null]}}, "undoped_seebeck_coefficient_microvolt_per_K": {"900 K": -616}, "undoped_seebeck_coefficient_with_scattering_by_density_of_states_microvolt_per_K": {"900 K": -947}, "undoped_seebeck_coefficient_by_axis_microvolt_per_K": {"a": {"900 K": -644}, "c": {"900 K": -519}}, "undoped_conductivity_over_relaxation_time_1e18_per_ohm_m_s": {"900 K": 0.0002}, "undoped_conductivity_over_relaxation_time_by_axis_1e18_per_ohm_m_s": {"a": {"900 K": 0.00023}, "c": {"900 K": 0.00013}}, "undoped_carriers_of_each_sign_per_cm3": {"900 K": 2100000000000000.0}, "fermi_level_above_the_conduction_band_bottom_eV": {"300 K": [-0.04, 0.04, 0.22, null], "600 K": [-0.13, 0.0, 0.21, null], "900 K": [-0.25, -0.06, 0.19, null]}, "conductivity_mass_in_electron_masses": {"300 K": [0.32, 0.33, 0.36, null], "600 K": [0.34, 0.34, 0.37, null], "900 K": [0.35, 0.36, 0.39, null]}, "seebeck_mass_in_electron_masses": {"300 K": [0.32, 0.32, 0.34, null], "600 K": [0.33, 0.33, 0.34, null], "900 K": [0.33, 0.34, 0.35, null]}, "highest_power_factor_over_relaxation_time_1e10_W_per_m_K2_s": {"300 K": 2.4, "600 K": 6.6, "900 K": 12}, "doping_at_that_power_factor_per_cm3": {"300 K": 2e+19, "600 K": 5e+19, "900 K": 9e+19}, "seebeck_coefficient_at_that_power_factor_microvolt_per_K": {"300 K": -133, "600 K": -134, "900 K": -136}, "gap_of_these_bands_eV": 1.71}, "ground_state": {"method": "r²SCAN", "program": "our DFT code", "energy_above_hull_meV_per_atom": 0, "magnetic_order_without_4f_moments": "none"}, "notes_on_the_results": {"notes": ["The bands have a gap of 1.71 eV, against a gap of 1.86 eV without spin–orbit coupling. The 4f electrons of Dy are held in the core. That leaves out their moments, which would scatter the carriers, and their levels, which may lie in the gap and trap them.", "Within 0.3 eV of their bottom, the conduction bands have minima at Γ (one valley).", "The undoped values hang on the gap, and the coefficient above all on the assumption that electrons and holes have the same relaxation time. At 900 K they hold only for a perfect crystal, since a real one's defects can outnumber so few carriers. At 900 K the coefficient can be tens of μV/K off, since the sums count no state over 18 kT from the Fermi level. At 300 and 600 K the gap is too wide for the sums to give them.", "A null Seebeck coefficient at one doping is where the Fermi level would lie over 0.5 eV beyond the gap, which wasn't calculated.", "The remaining notes are on the crystal's structure and ground state.", "The ground state's band edges weren't searched for again with spin–orbit coupling, so its gap with that may be too wide."]}, "run_times": {"this_property": ["VASP, r²SCAN single point, 2 runs (8 atoms): 54 s (32 k-points, light settings) and 1.8 min (144 k-points) on 4 vCPUs (AMD EPYC).", "VASP, r²SCAN single point with band energies (8 atoms, 72 k-points, bands at 84 k-points): 4.0 min on 4 vCPUs (AMD EPYC).", "VASP, r²SCAN+SOC single point with band energies, 3 runs (8 atoms, 72 k-points): from 4.8 min (bands at 50 k-points) to 12 min (bands at 156 k-points) on 16 vCPUs (AMD EPYC), summing to 22 min.", "BoltzTraP2, band interpolation and Boltzmann transport (8 atoms, 5 bands, 210 irreducible k-points): 4 s on 4 vCPUs (AMD EPYC).", "BoltzTraP2, band interpolation and search for valleys (8 atoms, 5 bands, 210 irreducible k-points): 2 s on 4 vCPUs (AMD EPYC).", "Together these used 6.4 vCPU-hours."]}}